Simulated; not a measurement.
{"formula": "Cu2HgSiTeS3", "space_group": "Cm", "property": "second-order optical susceptibility", "method": {"name": "r²SCAN perturbation theory to third order, for the electrons at low frequency with the ions held", "program": "The DFT code, with our own scripts for the figures over directions", "known_error": "The error of these figures isn't known, since our tests against measurement counted no such run."}, "notes": ["The response has local fields but no excitons, and keeps r²SCAN's own gap, which is about 0.5 eV on its k-mesh, though a mesh can miss the band edges.", "Copper's filled 3d levels lie too high in r²SCAN, which often makes the gap far too narrow, so the electrons' response may be several times too large.", "The values leave out spin–orbit coupling.", "The remaining notes are on the crystal's structure and ground state.", "r²SCAN puts Cu's and Ag's filled d levels too high, so such a compound's gap is typically 0.6 to 1.1 eV too narrow, and can close."], "caution": "Some of these results are doubtful; see the notes after them.", "values": {"powder_d_pm_per_V": null, "largest_d_with_pump_and_harmonic_polarised_alike_pm_per_V": null}, "structure": {"cell": {"a": 8.026, "b": 7.975, "c": 6.559, "beta": 125.86}, "sites": [["Cu", "4b", 0, 0.2242, 0], ["Hg", "2a", 0.4974, 0, 0.4831], ["Si", "2a", 0.9566, 0, 0.454], ["Te", "2a", 0.341, 0, 0.7563], ["S", "2a", 0.8876, 0, 0.7272], ["S", "4b", 0.348, 0.2834, 0.2122]], "relaxed_in": "r²SCAN", "starting_structure": "a calculated one from the Open Quantum Materials Database"}, "ground_state": {"method": "r²SCAN", "program": "dft", "energy_above_hull_meV_per_atom": 91, "magnetic_order": "none"}, "notes_on_the_results": {"notes": ["This run failed a check, so its figures are only in these notes, as calculated, and aren't given as values. In r²SCAN the least direct gap is only 0.56 eV, under our limit of 0.7 eV, below which a response of third order depends strongly on the gap, and may not be converged.", "d = χ⁽²⁾/2 in pm/V, with x along a, y along b and z normal to both: d₁₁ = +154, d₃₁ = +141, d₃₃ = +38.3, d₁₃ = +25.2, d₃₂ = +12.7, d₁₂ = −1.12, and symmetry gives the rest.", "Kurtz and Perry's root mean square over orientations, as for a powder, is 121 pm/V. With the pump and its harmonic polarised alike, d reaches 280 pm/V, at θ = 61° from z and φ = 0° from x.", "The electrons' refractive index at low frequency is 2.980 for light polarised at θ = 9° from z and φ = 180° from x; 3.010 along b; 3.271 at θ = 81° from z and φ = 0° from x (x lies along a, and z is normal to a and b). Miller's ratio, the powder's d over the cube of the mean susceptibility of 8.55, is 0.194 pm/V. The run bounds its own numerical error at 0.80 pm/V in an entry of d."]}, "run_times": {"this_property": ["r²SCAN DFPT Raman tensors and χ⁽²⁾ with their ground state (8 atoms, 4×4×4 k-mesh, 448-point k-mesh for the density and further k-points of its own for the field's response): 25 min on 16 vCPUs (Intel Xeon)."]}}